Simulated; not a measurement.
{"fragment": "Al(N(CH3)2)I2", "formula": "AlC2H6NI2", "face": "Al₃Sc(111)", "about": "Part of a network of reactions for the thermal atomic layer deposition of Al3Sc on itself. The slab was cut from the crystal at rev-vdW-DF2's lattice (a = 4.094 Å), and is 7.3 Å thick, with its lowest 50% of atoms held and Al and Sc outermost. In rev-vdW-DF2 it had the lowest surface energy of 9 endings of 5 low-index faces that aren't polar, each in its smallest cell, at chemical potentials midway between those of the film's equilibria with its two neighbouring solids. In rev-vdW-DF2's tests of this slab with Cl, CO and an adatom, a finer k-mesh than the energies' moved an energy of adsorption by up to 0.03 eV (2.3%), a wider cell (where the site was the same) by 0.04 eV (2.8%), and more held layers by 0.11 eV (7.6%), where the percentages are of those energies' mean size.", "method": "Plane-wave PAW DFT. rev-vdW-DF2 made the structures and vibrations, from starts that learned potentials proposed, and r²SCAN+rVV10, optB88-vdW and RPBE are single points on those structures. optB88-vdW is close kin to rev-vdW-DF2, so their agreement shows little, and RPBE has no dispersion, so it binds large fragments too weakly. A star marks what is adsorbed. Each fragment is alone in its cell on a clean face, where a film that grows is crowded and rough. Energies are electronic, with no zero-point energy unless they say so. The slab is Al48Sc16, with its lowest 32 atoms held, in a cell of 1.16 nm² by 25 Å, with a dipole correction. Its k-mesh is 2×2 shifted for structures and 3×3 shifted for energies, which are extrapolated from a Gaussian smearing of 0.2 eV. Each energy had a search for lower electronic states. rev-vdW-DF2's also tested for a magnet, and the other methods have spin only where it found one. Free molecules and solids were relaxed in rev-vdW-DF2 too, in cells and meshes of their own, and each method has one cutoff for them and the slab. Atoms count as bonded within 1.22 times the sum of their covalent radii plus 0.1 Å, and hollows of different stacking aren't told apart. Wavenumbers are with the slab held still, so by the reduced mass the stretch of a bond to one of its atoms is too low, by up to about half where that atom is much the lighter.", "search": "The learned potential PET-MAD relaxed 112 starts, which were made by docking it at random sites. It then tried 96 changes to the lowest. Another learned potential relaxed 144 more starts. DFT relaxed 5 of the proposed structures.", "known_errors": ["Against 9 binding energies of H, O and small molecules on Ru, Rh and Ir, derived from measurements, the mean absolute error was 0.33 eV (29% of the mean size) in rev-vdW-DF2, 0.49 (43%) in r²SCAN+rVV10, 0.33 (29%) in optB88-vdW and 0.29 (25%) in RPBE. In rev-vdW-DF2, all of them were too strong. RPBE's error is mostly that of NH₃ and two alkanes, which it binds too weakly or not at all. In rev-vdW-DF2, 7 differences between them of over 0.2 eV (0.61 on average) were 25% off, and 100% had the right sign. So rev-vdW-DF2 missed our pass mark (0.2 eV and 25%, with differences under 50% off and 85% right in sign). Trends between faces are barely tested. No measured case had a halogen, a precursor or a large ligand, or was on Mo or a compound.", "In all 26 whole reactions that were checked against tabulated enthalpies (of metal halides, carbonyls and RuO₄), all four methods put the way from the gaseous precursor to the film too far uphill, by a mean 1.6 to 1.9 eV a molecule (47% to 57% of the mean size). Their spread doesn't show this error, and how it's shared among the steps is unknown.", "A random 75 early fragments were searched again, about three times as hard and from another seed. In rev-vdW-DF2 that found a state over 0.1 eV lower (3% of a mean formation energy) in 6 of them, by at most 0.8 eV. The larger ones among them had had about 50 to 65 starts on PET-MAD, where later ones have 112."], "first_starts_that_became_something_else_on_PET-MAD": {"Al(N(CH3)2)I* + I*": 6, "Al(N(CH3)2)* + 2 I*": 5}, "adsorption_energy_eV": {"reaction": "Al(N(CH3)2)I2(g) → Al(N(CH3)2)I2*", "rev-vdW-DF2": -2.39, "r²SCAN+rVV10": -2.4, "optB88-vdW": -2.44, "RPBE": -0.96, "range": "1.48 eV, 72% of their mean size (0.05 eV without RPBE)", "signs": "agree"}, "formation_energy_eV": {"reaction": "Al(solid) + 2 CH4(g) + NH3(g) + 2 HI(g) → Al(N(CH3)2)I2* + 3.5 H2(g)", "rev-vdW-DF2": -2.71, "r²SCAN+rVV10": -2.57, "optB88-vdW": -3.03, "RPBE": -0.76, "range": "2.27 eV, 100% of their mean size (0.46 eV without RPBE)", "signs": "agree"}, "desorption": {"about": "Whole, by detailed balance with an ideal gas, assuming that every collision sticks with no barrier, on 15 sites a nm². It may react sooner. The adsorbate's atoms vibrate harmonically on a rigid slab, with imaginary modes and those under 50 cm⁻¹ raised to that, which understates the entropy of what is loosely bound.", "°C": [200, 300, 400], "rev-vdW-DF2_zero_point_change_on_adsorbing_eV": 0.0, "free_energy_of_adsorption_at_10_Pa_eV": {"rev-vdW-DF2": [-0.99, -0.71, -0.43], "r²SCAN+rVV10": [-1.0, -0.72, -0.44], "optB88-vdW": [-1.04, -0.76, -0.48], "RPBE": [0.44, 0.72, 1.0]}, "log10_rate_constant_per_s": {"rev-vdW-DF2": [-6.9, -2.6, 0.3], "r²SCAN+rVV10": [-7.0, -2.7, 0.3], "optB88-vdW": [-7.4, -3.0, 0.0], "RPBE": [8.4, 10.0, 11.1], "range": [15.8, 13.0, 11.1], "range_without_RPBE": [0.5, 0.4, 0.3]}}, "in_rev-vdW-DF2": {"bonded": "Al to 2 Al and 1 Sc; N to 1 Sc; I to 1 Sc (×2)", "bonds_to_the_slab_Å": {"Al1–Al(s)": [2.7, 2.7], "Al1–Sc(s)": [2.92], "N6–Sc(s)": [2.5], "I11–Sc(s)": [3.17], "I12–Sc(s)": [3.17]}, "own_bonds_Å": {"Al1–N6": 1.88, "C2–N6": 1.48, "N6–C7": 1.48, "Al1–I11": 2.75, "Al1–I12": 2.75}, "bader_charge_e": -0.84, "bader_charges_e": {"Al1": 1.31, "C2": 0.3, "N6": -1.41, "C7": 0.3, "I11": -0.67, "I12": -0.67}, "work_function_eV": {"clean": 4.43, "with_it": 4.25}, "d_band_centre_of_the_bonded_atoms_when_clean_eV": 1.95, "largest_move_of_a_slab_atom_Å": 0.29, "wavenumbers_cm-1": "19 35 43 46 64 71 73 116 140 146 188 233 257 271 275 331 390 560 909 1023 1076 1099 1127 1214 1387 1413 1417 1430 1436 1451 2879 2881 2929 2934 2989 2990", "poses_and_their_eV_above_it_on_the_structures_mesh": [["Al to 2 Al and 1 Sc; N to 1 Sc; I to 1 Sc (×2)", 0.0], ["Al to 2 Al and 1 Sc; N to 1 Sc; I to 1 Al and 1 Sc", 0.02], ["Al to 2 Al and 1 Sc; N to 1 Sc; I to 1 Sc (×2)", 0.03], ["Al to 2 Al and 1 Sc; N to 1 Al; I to 1 Sc (×2)", 0.09]], "structure_Å": "Al1 0.00 0.00 1.97; C2 1.20 2.28 3.25; H3 1.19 2.02 4.32; H4 1.26 3.38 3.17; H5 2.11 1.86 2.80; N6 0.00 1.78 2.56; C7 -1.20 2.29 3.24; H8 -1.25 3.40 3.16; H9 -2.11 1.88 2.79; H10 -1.19 2.03 4.32; I11 2.02 -1.65 2.82; I12 -2.02 -1.65 2.83; Sc(s) 0.01 2.24 0.10; Al(s) -1.54 -0.15 -0.25; Al(s) 1.55 -0.14 -0.25; Sc(s) 2.87 -2.70 -0.04; Sc(s) -2.87 -2.70 -0.05"}, "run_times": ["a search for a fragment's poses with the learned potential PET-MAD (76 atoms): 608 s on 16 vCPUs (AMD EPYC).", "relaxations with a learned potential, and not DFT (76 atoms): 21 s on one shared H100.", "rev-vdW-DF2 relaxation of a slab, 6 runs (64 to 76 atoms): 17 to 111 s each on 16 vCPUs (AMD EPYC).", "rev-vdW-DF2 single point on a slab, with a search for lower electronic states, 4 runs (64 to 76 atoms): 14 to 183 s each on 16 vCPUs (AMD EPYC).", "r²SCAN+rVV10 single point on a slab, with a search for lower electronic states, 2 runs (64 to 76 atoms): 59 to 73 s each on 16 vCPUs (AMD EPYC).", "optB88-vdW single point on a slab, with a search for lower electronic states, 2 runs (64 to 76 atoms): 23 to 32 s each on 16 vCPUs (AMD EPYC).", "RPBE single point on a slab, with a search for lower electronic states, 2 runs (64 to 76 atoms): 12 to 26 s each on 16 vCPUs (AMD EPYC).", "rev-vdW-DF2 force constants of an adsorbate by finite differences in the DFT code, 2 runs (76 atoms): 309 to 375 s each on 16 vCPUs (AMD EPYC)."]}